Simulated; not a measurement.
{"formula": "Na2HoErS4", "space_group": "P2/m", "property": "effective masses", "method": {"name": "r²SCAN without spin–orbit coupling or phonons, as the bare bands' conductivity masses, averaged over each edge's carriers at 300 K", "program": "Our DFT code and BoltzTraP2 26.3.1", "known_error": "We have no test with 4f electrons in the core, and in our tests against HSE06 with spin–orbit coupling, r²SCAN's mean masses were 8% off for the electrons of 12 semiconductors and 13% off for the holes of nine, which were mostly too light."}, "notes": ["A carrier's mass is the harmonic mean over directions.", "The distance to the next band is the least at one k-point, among the states within 0.1 eV of the edge.", "Real 4f levels, which are left out, can lie within the gap, and then take the place of a band edge.", "Spin–orbit coupling splits a degenerate valence top, and can make the holes' density-of-states mass lighter.", "Coordinates of k are in the reciprocal axes of the conventional cell.", "The remaining notes are on the crystal's structure and ground state.", "Ho and Er are calculated as trivalent, with their 4f electrons held in the core, so those moments and levels are left out. Their PAW files are pslibrary's, regenerated with an added f projector that was set by agreement with VASP.", "The gap in r²SCAN is usually too narrow, but the 4f levels that are left out, above all Pr's and Tb's, can really lie inside a wide gap, and make the real one narrower still."], "structure": {"cell": {"a": 6.825, "b": 3.94, "c": 6.992, "beta": 108.98}, "sites": [["Na", "1a", 0, 0, 0], ["Na", "1e", 0.5, 0.5, 0], ["Ho", "1f", 0, 0.5, 0.5], ["Er", "1g", 0.5, 0, 0.5], ["S", "2m", 0.2433, 0, 0.727], ["S", "2n", 0.2588, 0.5, 0.2735]], "relaxed_in": "r²SCAN", "starting_structure": "a calculated one from the Alexandria database"}, "values": {"electron_mass_mₑ": 0.55, "electron_masses_by_direction_mₑ": {"at 3° from the normal to the ab plane": 0.74, "across that direction": 0.49}, "electron_density_of_states_mass_mₑ": 1.3, "effective_density_of_conduction_states_at_300_K_per_cm3": 3.6e+19, "conduction_bottom_at": "zone-boundary point k = (0.5, 0.5, −0.5)", "distance_to_the_next_conduction_band_eV": 0.0, "hole_mass_mₑ": 0.96, "hole_masses_by_direction_mₑ": {"along a": 0.71, "along b": 0.71, "normal to the ab plane": 3.3}, "hole_density_of_states_mass_mₑ": 1.9, "effective_density_of_valence_states_at_300_K_per_cm3": 6.6e+19, "valence_top_at": "Γ", "distance_to_the_next_valence_band_eV": 0.0}, "ground_state": {"method": "r²SCAN", "program": "our DFT code", "energy_above_hull_meV_per_atom": 0, "magnetic_order_without_4f_moments": "none"}, "notes_on_the_results": {"notes": ["The conduction band comes within 0.02 eV of its bottom at Γ too.", "Two bands meet at the valence top, to within 5 meV."]}, "run_times": {"this_property": ["Our DFT code, r²SCAN single point with band energies (8 atoms, 54 k-points, bands at 91 k-points): 18 s on 4 vCPUs (Intel Xeon).", "Our DFT code, r²SCAN single point with band energies, 4 runs (8 atoms, 54 k-points): from 8 s (bands at 285 k-points) to 16 s (bands at 260 k-points) on 16 vCPUs (Intel Xeon), summing to 45 s.", "BoltzTraP2, band interpolation and Boltzmann transport (8 atoms, 5 bands, 600 irreducible k-points): 9 s on 4 vCPUs (Intel Xeon).", "Together these used 14 vCPU-minutes."]}}